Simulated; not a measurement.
{"formula": "La2Pt4Al3Sn", "space_group": "P-4m2", "property": "orbital make-up of the electronic states", "method": {"name": "r²SCAN, with Löwdin's projections of the states", "program": "our DFT code", "known_error": "In our tests on 61 crystals, our DFT code and VASP agreed within 0.05 eV on a centre and 1 point on a share nine times in ten, but another choice of orbitals often changes a share by 10 to 60% of itself, and typically moves a centre by 0.1 eV, or by 0.3 for an early metal's d and 0.7 for a metal's p."}, "notes": ["Our DFT code projects the states on free atoms' orbitals, made orthogonal by Löwdin's method, and our own script averages over energy, so counts and shares are approximate.", "A shell's centre is the mean energy of the middle 80% of its filled states, over all its element's atoms, and its marks are the means around their 10% and 90% points. Its count includes its share of the bonds, so a formally empty shell has one too.", "Energies are from the Fermi level, and states are counted down to −12 eV, or −17 for La 5d, Al 3p, Sn 5s and Sn 5p. A shell may have gaps between its marks, so its centre is a mean and needn't be a level. Weight in a distant band can pull a mark far out, and the centre too.", "Densities of states are of both spins, and are converged to about 5%, except beside narrow peaks and in dips. Those at the Fermi level are averaged over about 0.1 eV, so beside a steep edge they take in its tail.", "The rest of the states lies in shells that aren't named, such as most elements' outer s, or in no orbital, as between the atoms. Most metals' empty p shells aren't projected on, so their neighbours' counts and shares take in part of that weight.", "The d shell of La is wide enough to take in part of the neighbours' states, so its weight in the filled states and at the Fermi level can be too high.", "The f shell of La is empty in the free atom, so its count is mixed in from other states, and its weight in the filled states and at the Fermi level depends much on the projection.", "These states are calculated without spin–orbit coupling, which would split Pt 5d and Sn 5p."], "structure": {"cell": {"a": 4.43, "c": 10.33}, "sites": [["La", "2g", 0, 0.5, 0.2445], ["Pt", "1a", 0, 0, 0], ["Pt", "1b", 0.5, 0.5, 0], ["Pt", "2g", 0, 0.5, 0.642], ["Al", "1c", 0.5, 0.5, 0.5], ["Al", "2g", 0, 0.5, 0.8817], ["Sn", "1d", 0, 0, 0.5]], "relaxed_in": "r²SCAN", "starting_structure": "a calculated one from the Alexandria database"}, "values": {"filled_shells": {"La 5d": {"electrons_per_atom": 2.0, "centre_eV": -2.7, "lower_mark_eV": -6.5, "upper_mark_eV": -0.3}, "La 4f": {"electrons_per_atom": 0.2, "centre_eV": -2.12, "lower_mark_eV": -4.9, "upper_mark_eV": -0.2}, "Pt 5d": {"electrons_per_atom": 9.0, "centre_eV": -3.72, "lower_mark_eV": -5.2, "upper_mark_eV": -2.2}, "Al 3p": {"electrons_per_atom": 2.1, "centre_eV": -3.25, "lower_mark_eV": -6.6, "upper_mark_eV": -0.4}, "Sn 5s": {"electrons_per_atom": 1.3, "centre_eV": -8.02, "lower_mark_eV": -9.8, "upper_mark_eV": -2.3}, "Sn 5p": {"electrons_per_atom": 2.7, "centre_eV": -3.49, "lower_mark_eV": -6.7, "upper_mark_eV": -0.5}}, "states_at_the_fermi_level_per_eV_per_atom": 0.52, "mean_states_per_eV_per_atom_in_ranges_from_the_fermi_level": {"−1.5 to 0 eV": 0.49, "−0.3 to 0 eV": 0.57, "0 to 0.3 eV": 0.52, "0 to 1.5 eV": 0.46}, "shares_at_the_fermi_level_percent": {"Al 3p": 29, "La 5d": 28, "Pt 5d": 20, "Sn 5p": 5, "La 4f": 3, "the rest": 14}, "states_at_the_fermi_level_per_eV_per_atom_of_its_element": {"La 5d": 0.73, "La 4f": 0.083, "Pt 5d": 0.26, "Al 3p": 0.5, "Sn 5s": 0.019, "Sn 5p": 0.29}}, "ground_state": {"method": "r²SCAN", "program": "our DFT code", "energy_above_hull_meV_per_atom": 25, "magnetic_order": "none"}, "notes_on_the_results": {"notes": ["Within 1.5 eV of the Fermi level the density of states, per eV and atom and averaged over about 0.1 eV, is highest (0.63) at −0.30 eV. Within 1.5 eV of the Fermi level it is lowest (0.31) at −1.45 eV."]}, "run_times": {"this_property": ["Our DFT code, r²SCAN single point with density of states (10 atoms, 256 k-points, 1,575-point k-mesh for the density of states): 35 s on 16 vCPUs (AMD EPYC)."]}}